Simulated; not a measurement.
{"material": "amorphous In₂Ga₂ZnO₇", "nominal_atomic_percent": {"Ga": 16.67, "In": 16.67, "O": 58.33, "Zn": 8.33}, "how_its_cells_were_made": "The learned potential PET-MAD-S 1.6 cooled 6 melts of about 102 atoms (starting temperature 3100 to 3500 K) at 69 to 77 K/ps, with its pressure corrected to DFT's, to 45% of their starting temperature, and then to 300 K in a few ps. VASP, in r²SCAN+rVV10 without spin, then relaxed each glass's atoms and volume at 0 K. Springs kept the hot anions from pairing. So fast a quench leaves more disorder than a real glass has, and the composition may really crystallise or unmix.", "cell": "Number 2 of 6. One cell's values scatter about the glass's.", "atoms_in_the_cell": {"Ga": 17, "In": 17, "O": 60, "Zn": 9}, "structure": {"method": "A learned potential's quench, last relaxed in r²SCAN+rVV10 by our DFT code.", "cubic_cell_side_angstrom": 10.969, "positions_angstrom": {"Ga": [[5.49, 3.94, 9.69], [8.26, 3.88, 1.84], [10.44, 6.35, 5.78], [0.45, 3.15, 6.44], [0.7, 3.75, 10.27], [1.78, 7.39, 9.97], [1.3, 0.11, 1.46], [0.71, 3.56, 2.47], [9.8, 1.06, 0.74], [4.55, 7.46, 3.61], [7.98, 10.77, 6.47], [8.11, 8.01, 7.54], [0.39, 10.93, 6.65], [2.28, 9.97, 4.54], [2.59, 9.64, 7.93], [9.45, 9.22, 1.72], [8.79, 3.64, 6.25]], "In": [[10.42, 6.22, 8.66], [1.73, 7.64, 2.46], [5.82, 5.47, 6.3], [3.15, 1.84, 4.87], [1.57, 1.22, 9.23], [3.17, 2.63, 1.24], [10.03, 9.61, 9.6], [4.2, 5.87, 0.77], [8.73, 2.83, 9.59], [6.21, 1.85, 1.03], [7.72, 6.37, 10.71], [4.93, 7.73, 9.12], [5.19, 0.38, 8.74], [3.06, 4.69, 7.9], [2.56, 5.03, 4.44], [9.95, 6.09, 2.73], [10.05, 1.03, 4.09]], "O": [[9.9, 3.94, 2.67], [5.82, 7.18, 0.2], [7.87, 8.78, 2.82], [0.41, 1.67, 7.47], [5.77, 1.97, 9.93], [10.1, 2.83, 5.16], [8.16, 2.63, 7.63], [3.77, 5.74, 6.14], [1.61, 9.45, 6.26], [9.73, 10.79, 5.83], [3.88, 10.86, 4.57], [8.47, 8.69, 0.2], [6.33, 7.16, 7.51], [8.24, 5.72, 1.6], [3.9, 5.89, 2.89], [1.98, 9.87, 2.63], [1.58, 3.96, 0.87], [7.22, 4.37, 10.13], [2.45, 6.98, 0.66], [9.9, 7.56, 7.01], [10.27, 4.69, 6.89], [7.7, 0.94, 4.59], [0.3, 1.61, 2.19], [5.89, 7.11, 4.79], [4.91, 2.76, 5.31], [1.59, 6.09, 8.63], [10.1, 4.58, 9.93], [5.16, 3.88, 7.85], [6.54, 10.77, 1.34], [2.19, 3.52, 6.06], [1.2, 0.64, 4.91], [9.24, 0.06, 2.37], [10.65, 8.01, 2.41], [6.74, 3.22, 2.55], [0.01, 7.79, 10.01], [2.42, 0.91, 0.23], [9.08, 6.34, 4.58], [1.02, 5.58, 3.0], [6.37, 0.55, 7.05], [8.46, 6.82, 8.94], [8.83, 0.45, 10.16], [2.98, 8.66, 9.47], [2.86, 8.06, 4.26], [10.83, 2.05, 10.34], [4.5, 1.45, 2.25], [10.85, 10.29, 0.57], [5.77, 9.59, 9.58], [8.44, 2.43, 0.71], [7.21, 4.14, 5.54], [1.23, 6.27, 5.6], [3.98, 8.56, 7.12], [8.45, 9.72, 8.17], [4.3, 5.71, 9.5], [2.37, 3.16, 3.33], [0.77, 10.3, 8.49], [4.84, 8.76, 2.4], [7.44, 9.04, 5.89], [3.24, 0.42, 8.12], [4.67, 3.86, 0.46], [2.12, 3.29, 9.16]], "Zn": [[5.6, 8.62, 6.19], [6.47, 2.5, 4.27], [7.41, 10.72, 3.12], [6.16, 2.48, 6.88], [7.77, 7.75, 4.41], [6.47, 8.67, 1.36], [4.42, 10.58, 2.65], [2.59, 7.47, 6.2], [7.38, 10.21, 10.37]]}}, "density": {"method": "The volume that VASP's r²SCAN+rVV10 gave after the learned potential's quench.", "known_error": "It was 4% from the measured density (root mean square) in 45 oxide glasses and dense films.", "g_per_cm3": 5.89}, "thermal_conductivity": {"method": "Calculated by the harmonic theory of Allen and Feldman, in r²SCAN+rVV10 without spin, by our plane-wave PAW DFT code. That relaxed the cell's atoms again at its volume, to 0.003 eV/Å, and found its force constants by perturbation theory, at 500 eV and Γ. They were interpolated to 4×4×4 wavevectors, with the long-ranged forces of the Born charges. A mode's diffusivity sums its couplings to the others by the heat flux, and we gave that sum's delta function a Gaussian's standard deviation of 0.98 meV, which is four spacings of the lower half of the modes. The modes have Bose–Einstein statistics, and the structure is frozen at every temperature. Anharmonicity, the long free paths of sound waves, any electrons' heat and a film's interfaces are left out.", "known_error": "It usually reads low, and it failed its check on films. For about 55 bulk oxide glasses at room temperature, it gave a median 0.8 of the measured value, and 0.65 to 1.1 for eight in ten. About a quarter of those were measured as diffusivities, which we multiplied by our own heat capacities. For 19 oxide and nitride films the median was 0.8 too, but that range was 0.5 to 1.6, and it predicted the changes between one laboratory's films no better than assuming none. In–Zn and In–Ga–Zn oxides read 0.45 to 0.75, and no oxide of Hf or Zr could be checked. Other temperatures are nearly unchecked, and the cold values can be much lower still, as Si₃N₄'s was at 100 K.", "at_300_k_w_per_m_k": 0.756, "along_x_y_and_z_at_300_k_w_per_m_k": [0.781, 0.749, 0.736], "by_temperature_w_per_m_k": {"100 K": 0.435, "150 K": 0.566, "200 K": 0.654, "250 K": 0.714, "300 K": 0.756, "400 K": 0.806, "500 K": 0.833, "600 K": 0.849}}, "dielectric_response": {"method": "Perturbation theory in r²SCAN+rVV10 by our DFT code, on a shifted 2×2×2 mesh, with the ions' part from the harmonic modes at Γ. One soft mode can dominate that part in a cell.", "known_error": "These weren't themselves checked against measurements. In 356 oxide cells both constants were a median 2% above those of a method in VASP, whose static constant erred by about 25% against measured oxides. That one was 1.6 to 1.8 times too high for five of nine films with much La or Zr, and only 0.4 to 0.6 of the four highest measured constants, those of Nb₂O₅, SrTa₂O₆, LaLuO₃ and a bismuth borate.", "electronic_dielectric_constant": 4.04, "static_dielectric_constant": 16.1, "mean_born_charges_e": {"Ga": 2.88, "In": 3.25, "O": -2.05, "Zn": 2.1}}, "run_times": ["r²SCAN+rVV10 relaxation, perturbation theory with a field and Allen–Feldman sums in our DFT code (103 atoms): 690 s on 16 vCPUs (AMD EPYC)."]}